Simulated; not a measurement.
{"series": "one dangling bond's passivants (at H191, a dangling bond on O, backed by one Si) in a stack of SiO₂ on the polar faces of 4H-SiC, by the passivant", "what_changes": "the passivant", "about": "These values are gathered from the members' own records, and the series may have further members that aren't given here. A pair of members is compared in the methods that have both. The methods disagree on it if two put it in opposite orders, each by more than any stated margin, and it's otherwise too close to tell if one is within that margin. Signs are counted likewise. A percentage is null where the mean size is within the margin. Agreement between methods doesn't show that they're right.", "quantities": [{"quantity": "the binding energy against the free atoms or radicals, in eV, with the Fermi level at mid-gap in 4H-SiC", "methods_and_checks": ["Plane-wave PAW DFT, with waves that fade out about a cutoff of 510 eV and end at 561, the one k-point (¼, ¼, ¼) and 0.01 eV of Gaussian smearing. The meta-GGA r²SCAN and the screened hybrid HSE06 each relaxed all the atoms, at a fixed lattice. The learned potential PET-MAD proposed the forms. Each defect is in its lowest held charge, and a group such as OH is whole unless a note says otherwise. A layer's band edges are calculated apart, in the same functional on a k-mesh, and lined up by the potential at its inner atoms. They are the bulk material's, and lack a thin layer's confinement, though a monolayer's are those of the lone sheet. A crystal's have r²SCAN's shift from spin–orbit coupling, which nothing else has, and a glass's lie in the tails of its bands. Against 10 measured activation energies of H₂'s reaction with dangling bonds and of the H's loss, with zero-point terms, HSE06 was 0.35 eV off on average (16% of their size). That missed our marks, but beat predicting no change between like cases. The others' mean misses were: HISS 0.36 eV (17%), r²SCAN 0.39 eV (18%). At the Si and Ge of a channel, its barriers counted from H₂ in the gas were on average 0.33 eV too low (21%), and its energies to free an H atom 0.48 eV too high (18%). Some of the measured barriers count from H₂ dissolved in the oxide, which could move that first error by 0.1 eV (6%) either way. Those are all in Si, SiGe, SiC or SiO₂, and no other material's, passivant's or step's energy was checked. r²SCAN's anharmonic X–H stretches were on average 2.6% from 12 measured ones, some of them on free surfaces. That failed our check, as it did no better between like cases than predicting no change. Against 10 measured levels of dangling bonds at Si and SiC under SiO₂, HSE06 was 0.58 eV off on average (28% of the gap). That failed our check, as it did no better between like cases than predicting no change. On Si its +1/0 levels were on average 0.31 eV too low (28%), and its 0/−1 levels 0.13 eV too high (12%). On SiC those of a C adatom over a second-layer C, which may not be the measured centre, were 2.01 eV too high (62%). On the hollow site, which was tried afterwards, its +1/0 level was 0.43 eV too low (13%), and its 0/−1 level 0.92 eV too high (28%). Against 46 measured levels of main-group defects in bulk crystals, placed in the middle of such stacks' channels, HSE06 gave a value for 43, and was 0.13 eV off on average (7% of the gap). That missed our marks, but beat predicting no change between like cases. Against 24 measured levels of transition metals placed likewise, HSE06 was 0.18 eV off on average (13% of the gap). That passed our check. Against 9 measured levels in insulators, which are less surely assigned, HSE06 gave a value for 7, and was 0.54 eV off on average (8% of the insulator's calculated gap), mostly too low. That missed our marks, but beat predicting no change between like cases. Against 36 measured valence offsets at insulators, HSE06 was 0.73 eV off on average (36% of their size), mostly too low. That missed our marks, but beat predicting no change between like cases. HSE06's isotropic hyperfine couplings were a median of 22% from 9 measured ones. That missed our marks, but beat predicting no change between like cases. For SiO₂ on the polar faces of 4H-SiC, the HSE06 barrier for holes from 4H-SiC into amorphous SiO₂, at its (0001) face, is 0.64 eV (23%) under the median of 4 laboratories' measurements, which span 1.1 eV. For SiO₂ on the polar faces of 4H-SiC, the HSE06 barrier for electrons from the valence edge of 4H-SiC into amorphous SiO₂, at its (0001) face, is 0.72 eV (12%) under one laboratory's measurement."], "members": [{"member": "CH₃", "note": "At mid-gap HSE06 has the charge −1 when bare, and 0 with the passivant. The stack was built round an H atom at this site, so a larger passivant may have less room than one that was there as the insulator grew. ", "HSE06": 2.72, "HISS": 2.99, "r²SCAN": 2.45}, {"member": "F", "note": "At mid-gap HSE06 has the charge −1 when bare, and 0 with the passivant. The stack was built round an H atom at this site, so a larger passivant may have less room than one that was there as the insulator grew. In HSE06's charge +1 the passivant has left the defect's own atoms, and bonds to Si175. In HSE06's charge 0 the passivant has left the defect's own atoms, and bonds to Si175. In HSE06's charge −1 the passivant has left the defect's own atoms, and bonds to Si175. In HSE06's charge −2 the passivant has left the defect's own atoms, and bonds to Si175. With the passivant: In HSE06's charge +1, 0, −1 and −2 every held start rebonded, so that the defect left the site at which it was made, or spread into the glass. With the passivant: In r²SCAN charge 0 is the lowest in part of the gap, by its relaxation alone, once the defect has moved to a site nearby, which isn't counted here. ", "HSE06": 4.54, "HISS": 4.88, "r²SCAN": 4.81}, {"member": "H", "note": "At mid-gap HSE06 has the charge −1 when bare, and 0 with the passivant.", "HSE06": 5.06, "HISS": 5.28, "r²SCAN": 4.81}, {"member": "OH", "note": "At mid-gap HSE06 has the charge −1 when bare, and 0 with the passivant. The stack was built round an H atom at this site, so a larger passivant may have less room than one that was there as the insulator grew.", "HSE06": 1.6, "HISS": 1.67, "r²SCAN": 1.46}], "agreement": {"margin": 0.05, "all methods": {"on_each_member's_sign": {"agree": 4, "disagree": 0}, "on_each_pair's_order": {"agree": 5, "disagree": 0, "too_close_to_tell": 1}}, "HISS against HSE06": {"on_each_member's_sign": {"agree": 4, "disagree": 0}, "on_each_pair's_order": {"agree": 6, "disagree": 0}, "mean_difference": 0.225, "mean_absolute_difference_as_percent_of_the_mean_size": 6.5, "mean_absolute_difference_in_changes_between_members_as_percent_of_their_mean_size": 7.0}, "r²SCAN against HSE06": {"on_each_member's_sign": {"agree": 4, "disagree": 0}, "on_each_pair's_order": {"agree": 5, "disagree": 0, "too_close_to_tell": 1}, "mean_difference": -0.0975, "mean_absolute_difference_as_percent_of_the_mean_size": 6.7, "mean_absolute_difference_in_changes_between_members_as_percent_of_their_mean_size": 14.2}}}, {"quantity": "the energy that passivation takes up, in eV, with atoms exchanged with their elements and the Fermi level at mid-gap in 4H-SiC", "methods_and_checks": ["Plane-wave PAW DFT, with waves that fade out about a cutoff of 510 eV and end at 561, the one k-point (¼, ¼, ¼) and 0.01 eV of Gaussian smearing. The meta-GGA r²SCAN and the screened hybrid HSE06 each relaxed all the atoms, at a fixed lattice. The learned potential PET-MAD proposed the forms. Each defect is in its lowest held charge, and a group such as OH is whole unless a note says otherwise. A layer's band edges are calculated apart, in the same functional on a k-mesh, and lined up by the potential at its inner atoms. They are the bulk material's, and lack a thin layer's confinement, though a monolayer's are those of the lone sheet. A crystal's have r²SCAN's shift from spin–orbit coupling, which nothing else has, and a glass's lie in the tails of its bands. Against 10 measured activation energies of H₂'s reaction with dangling bonds and of the H's loss, with zero-point terms, HSE06 was 0.35 eV off on average (16% of their size). That missed our marks, but beat predicting no change between like cases. The others' mean misses were: HISS 0.36 eV (17%), r²SCAN 0.39 eV (18%). At the Si and Ge of a channel, its barriers counted from H₂ in the gas were on average 0.33 eV too low (21%), and its energies to free an H atom 0.48 eV too high (18%). Some of the measured barriers count from H₂ dissolved in the oxide, which could move that first error by 0.1 eV (6%) either way. Those are all in Si, SiGe, SiC or SiO₂, and no other material's, passivant's or step's energy was checked. r²SCAN's anharmonic X–H stretches were on average 2.6% from 12 measured ones, some of them on free surfaces. That failed our check, as it did no better between like cases than predicting no change. Against 10 measured levels of dangling bonds at Si and SiC under SiO₂, HSE06 was 0.58 eV off on average (28% of the gap). That failed our check, as it did no better between like cases than predicting no change. On Si its +1/0 levels were on average 0.31 eV too low (28%), and its 0/−1 levels 0.13 eV too high (12%). On SiC those of a C adatom over a second-layer C, which may not be the measured centre, were 2.01 eV too high (62%). On the hollow site, which was tried afterwards, its +1/0 level was 0.43 eV too low (13%), and its 0/−1 level 0.92 eV too high (28%). Against 46 measured levels of main-group defects in bulk crystals, placed in the middle of such stacks' channels, HSE06 gave a value for 43, and was 0.13 eV off on average (7% of the gap). That missed our marks, but beat predicting no change between like cases. Against 24 measured levels of transition metals placed likewise, HSE06 was 0.18 eV off on average (13% of the gap). That passed our check. Against 9 measured levels in insulators, which are less surely assigned, HSE06 gave a value for 7, and was 0.54 eV off on average (8% of the insulator's calculated gap), mostly too low. That missed our marks, but beat predicting no change between like cases. Against 36 measured valence offsets at insulators, HSE06 was 0.73 eV off on average (36% of their size), mostly too low. That missed our marks, but beat predicting no change between like cases. HSE06's isotropic hyperfine couplings were a median of 22% from 9 measured ones. That missed our marks, but beat predicting no change between like cases. For SiO₂ on the polar faces of 4H-SiC, the HSE06 barrier for holes from 4H-SiC into amorphous SiO₂, at its (0001) face, is 0.64 eV (23%) under the median of 4 laboratories' measurements, which span 1.1 eV. For SiO₂ on the polar faces of 4H-SiC, the HSE06 barrier for electrons from the valence edge of 4H-SiC into amorphous SiO₂, at its (0001) face, is 0.72 eV (12%) under one laboratory's measurement."], "members": [{"member": "CH₃", "note": "At mid-gap HSE06 has the charge −1 when bare, and 0 with the passivant. The stack was built round an H atom at this site, so a larger passivant may have less room than one that was there as the insulator grew. ", "HSE06": -1.61, "HISS": -2.0, "r²SCAN": -1.35}, {"member": "Cl in place of the O", "note": "At mid-gap HSE06 has the charge −1 when bare, and 0 with the passivant.", "HSE06": -0.41, "HISS": -0.53, "r²SCAN": -0.23}, {"member": "F", "note": "At mid-gap HSE06 has the charge −1 when bare, and 0 with the passivant. The stack was built round an H atom at this site, so a larger passivant may have less room than one that was there as the insulator grew. In HSE06's charge +1 the passivant has left the defect's own atoms, and bonds to Si175. In HSE06's charge 0 the passivant has left the defect's own atoms, and bonds to Si175. In HSE06's charge −1 the passivant has left the defect's own atoms, and bonds to Si175. In HSE06's charge −2 the passivant has left the defect's own atoms, and bonds to Si175. With the passivant: In HSE06's charge +1, 0, −1 and −2 every held start rebonded, so that the defect left the site at which it was made, or spread into the glass. With the passivant: In r²SCAN charge 0 is the lowest in part of the gap, by its relaxation alone, once the defect has moved to a site nearby, which isn't counted here. ", "HSE06": -3.76, "HISS": -4.23, "r²SCAN": -3.95}, {"member": "F in place of the O", "note": "At mid-gap HSE06 has the charge −1 when bare, and 0 with the passivant.", "HSE06": -3.44, "HISS": -3.64, "r²SCAN": -3.16}, {"member": "H", "note": "At mid-gap HSE06 has the charge −1 when bare, and 0 with the passivant.", "HSE06": -2.79, "HISS": -3.01, "r²SCAN": -2.47}, {"member": "OH", "note": "At mid-gap HSE06 has the charge −1 when bare, and 0 with the passivant. The stack was built round an H atom at this site, so a larger passivant may have less room than one that was there as the insulator grew.", "HSE06": -1.21, "HISS": -1.44, "r²SCAN": -1.01}], "agreement": {"margin": 0.05, "all methods": {"on_each_member's_sign": {"agree": 6, "disagree": 0}, "on_each_pair's_order": {"agree": 15, "disagree": 0}}, "HISS against HSE06": {"on_each_member's_sign": {"agree": 6, "disagree": 0}, "on_each_pair's_order": {"agree": 15, "disagree": 0}, "mean_difference": -0.272, "mean_absolute_difference_as_percent_of_the_mean_size": 12.3, "mean_absolute_difference_in_changes_between_members_as_percent_of_their_mean_size": 9.5}, "r²SCAN against HSE06": {"on_each_member's_sign": {"agree": 6, "disagree": 0}, "on_each_pair's_order": {"agree": 15, "disagree": 0}, "mean_difference": 0.175, "mean_absolute_difference_as_percent_of_the_mean_size": 10.8, "mean_absolute_difference_in_changes_between_members_as_percent_of_their_mean_size": 11.8}}}]}